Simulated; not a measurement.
{"formula": "ZnInF3", "space_group": "Cmcm", "property": "Seebeck coefficient against doping and temperature", "of": {"carriers": "electrons"}, "method": {"name": "Boltzmann equation at a constant relaxation time, on r²SCAN's bands with spin–orbit coupling and without rVV10", "program": "The DFT code and BoltzTraP2 26.3.1", "known_error": "In our tests on 18 doped crystals with gaps under 1 eV in r²SCAN, it missed 76 measured coefficients by 24 μV/K in the median, and nine in ten by under 100."}, "notes": ["BoltzTraP2 interpolated the bands from 604 k-points that symmetry leaves distinct, and misses further points near the edges by about 12 meV.", "Each mass is that of one parabolic band with as many electrons and the same conductivity or Seebeck coefficient. Those are of the electrons alone, and count the undoped crystal's own among them.", "While one sign of carrier conducts, the coefficient depends on how the relaxation time changes with energy, and not on its length. The second set of values has scattering in proportion to the density of states, which in doped crystals missed measurements by more, nearly always falling short, and sometimes had the wrong sign.", "The highest power factor is sought among the dopings of 10¹⁷ to 10²¹ per cm³ that give the coefficient the carriers' own sign, and leave the Fermi level within 0.5 eV of the gap.", "Doping only moves the Fermi level in the static crystal's bands, which is crude at 10²¹ per cm³. Phonon drag and polarons are left out, and whether the crystal can be so doped or so heated isn't calculated."], "caution": "Some of these results are doubtful; see the notes after them.", "structure": {"cell": {"a": 3.033, "b": 12.036, "c": 7.933}, "sites": [["Zn", "4a", 0, 0, 0], ["In", "4c", 0, 0.2834, 0.25], ["F", "4c", 0, 0.9673, 0.25], ["F", "8f", 0, 0.3876, 0.514]], "relaxed_in": "r²SCAN+rVV10", "starting_structure": "a calculated one from the Alexandria database"}, "values": {"seebeck_coefficient_microvolt_per_K": null}, "ground_state": {"method": "r²SCAN+rVV10", "program": "dft", "energy_above_hull_meV_per_atom": 62, "magnetic_order": "none"}, "notes_on_the_results": {"notes": ["The interpolation misses further points near the edges by about 12 meV, which is more than our check allows. So the figures are only a guide, and aren't counted as this crystal's values.", "The undoped crystal's own electrons and holes change the coefficient by 10 μV/K or more up to 10¹⁸ per cm³ at 300 K, up to 10¹⁹ at 600 K and up to 10²⁰ at 900 K, and the second set's often at heavier doping and lower temperature too. Those values hang on the gap, and on giving electrons and holes the same relaxation time. r²SCAN usually makes a gap too narrow. HSE06 gives these bands a gap of 0.72 eV.", "The bands have a gap of 0.41 eV, against a gap of 0.44 eV without spin–orbit coupling.", "Within 0.3 eV of their bottom, the conduction bands have minima at a point near k = (0.49, 0.33, 0.17) (one valley). Here k is in the reciprocal axes of the conventional cell. Valleys with a barrier of under 15 meV between them count as one.", "The undoped values hang on the gap, and the coefficient above all on the assumption that electrons and holes have the same relaxation time. At 600 K the two sets disagree even in its sign, so the bands alone don't settle it. At 300 K they hold only for a perfect crystal, since a real one's defects can outnumber so few carriers.", "The values without an axis are for grains of all orientations side by side. It can conduct under 5% as well along b and along c as it does at best, so the coefficient there is of little use, and a few carriers of the other sign can set it.", "The remaining notes are on the crystal's structure and ground state.", "In r²SCAN+rVV10, a gap as narrow as this crystal's is often half the real one, or less."]}, "run_times": {"this_property": ["r²SCAN single point, 2 runs (10 atoms): 8 s (81 k-points) and 12 s (270 k-points) on 4 vCPUs (AMD EPYC).", "r²SCAN single point with band energies (10 atoms, 160 k-points, bands at 182 k-points): 8 s on 16 vCPUs (AMD EPYC).", "r²SCAN single point with band energies, 5 runs (10 atoms, 160 k-points): from 8 s (bands at 19 k-points) to 13 s (bands at 30 k-points) on 4 vCPUs (AMD EPYC), summing to 54 s.", "r²SCAN+SOC single point with band energies, 4 runs (10 atoms, 120 k-points): from 15 s (bands at 261 k-points) to 43 s (bands at 224 k-points) on 16 vCPUs, summing to 98 s.", "BoltzTraP2, band interpolation and Boltzmann transport (10 atoms, 4 bands, 604 irreducible k-points): 19 s on 4 vCPUs (AMD EPYC).", "BoltzTraP2, band interpolation and search for valleys (10 atoms, 4 bands, 604 irreducible k-points): 19 s on 4 vCPUs (AMD EPYC).", "Together these used 36 vCPU-minutes."]}}